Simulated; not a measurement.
{"material": "P6₃/mmc NiSb(0001) on Pm-3m LaSn₃(111)", "family": "joints between two conductors", "design": {"substrate": "LaSn3", "film": "NiSb", "fit": 1}, "method": "One abrupt interface between two stoichiometric slabs in vacuum, at 0 K, with the film strained to the substrate. Indices are on the axes of each space group's standard setting. Each crystal was relaxed beforehand in r²SCAN+rVV10 in VASP. The learned potential PET-MAD ranked its faces and endings, and with D3 chose the arrangement, and but for magnetic metals and some other magnets set the film's thinning and inner displacements and each slab's far face, which DFT holds as they are. r²SCAN+rVV10 in our DFT code (PAW, 480 eV, dipole correction) relaxed up to 6 Å on each side of the interface, and the same atoms of each slab alone, for up to three pairs of endings. The values are those of the pair with the highest work of separation less the cost of its two cuts, which is the potential's less what the bare slabs gain in DFT. That pair's bare film is then compared, by its shape, with a table, made once beforehand, of the substrates that this library's calculations relaxed for the same cut of its face. Here the most like of them lies clearly above the lowest in a cell that tiles this one, of those with no more paired anions. So the film is also started from that lowest slab, strained to fit, and relaxed and run in the same way as the search's. It ends 0.89 J/m² lower, so the work of separation, the film's bare levels and the contact potential are that film's.", "check_against_measurements": {"summary": "The works were compared with published values for 30 pairs. The 6 pairs of solid elements, whose values rest on estimated surface energies, were 0.27 J/m² off (root mean square), but the 24 of a metal on a carbide, nitride or boride, mostly measured as liquid drops and then raised by 28% (the median by which the solid metals' calculated surface energies exceed their liquids' measured surface tensions), were 1.3 J/m² too high on average, and their differences hardly beat predicting none (1.15 against 1.26 J/m²). The work functions of 41 faces, nearly all of elements, were 0.31 eV off, and 0.11 eV too low on average. Works between other compounds, and the distance, are unchecked. About a fifth of the library was added after this comparison: most of its magnets, ordered alloys and semimetals, every crystal of over 24 atoms, and those with Pr, Nd or a noble gas.", "properties": {"work of separation": {"bar": "missed, with an error in a change of 1.18 J/m², against a bar of 0.45 and 1.44 for predicting no change", "least_change_taken_as_resolved": "1.45 J/m²"}, "contact potential": {"bar": "missed, with an error in a change of 0.41 eV, against a bar of 0.30 and 0.82 for predicting no change", "least_change_taken_as_resolved": "0.45 eV"}}}, "warnings": ["Nothing tests how far the two crystals would react in time, or whether this interface could be grown. Other faces, endings or oxygen contents can give very different values."], "caution": "Some of these results are doubtful; see the notes after them.", "substrate": {"formula": "LaSn3", "space_group": "Pm-3m", "lattice_lengths_A": [4.781, 4.781, 4.781], "face": "(111)", "cells_in_the_ending": 1, "outer_planes_before_relaxing": "LaSn₃, LaSn₃ at 2.8 Å", "on_the_relaxed_bare_face": "each element's outermost atom lies at a depth of 0.0 Å for Sn and 0.2 Å for La", "bare_work_function_eV": 3.72}, "film": {"formula": "NiSb", "space_group": "P6_3/mmc", "lattice_lengths_A": [3.915, 3.915, 5.102], "face": "(0001)", "cells_in_the_ending": 1, "outer_planes_before_relaxing": "Ni, Sb at 1.3 Å, Ni at 2.6 Å", "on_the_relaxed_bare_face": "each element's outermost atom lies at a depth of 0.0 Å for Sb and 1.0 Å for Ni", "note": "The lattice lengths are the unstrained crystal's, and the bare levels the strained film's.", "bare_work_function_eV": null}, "fit": "3 cells of NiSb(0001) on 1 of LaSn₃(111), with [01-10] along [10-1], in 39.6 Å² and 50 atoms; the film is strained by −0.3% and −0.3% in the plane and +0.4% along its normal", "values": {"work_of_separation_J_per_m2": 1.63, "shortest_distance_across_A": 2.48, "contact_potential_eV": null}, "standard_errors": {}, "definitions": {"work_of_separation_J_per_m2": "The energy to part the interface into two relaxed slabs, with the film still strained.", "shortest_distance_across_A": "The shortest distance between an atom of the substrate and one of the film.", "contact_potential_eV": "The film's work function less the substrate's, on the bare faces that join."}, "search": ["the learned potential PET-MAD, with D3's dispersion, relaxed 32 placings of 2 pairs of endings, and has a work of separation of 2.63 J/m² for this one, against its own bare slabs", "LaSn₃ ends, before relaxing and in one cell of its face, in LaSn₃, LaSn₃ at 2.8 Å", "NiSb ends, before relaxing and in one cell of its face, in Ni, Sb at 1.3 Å, Ni at 2.6 Å"], "other_endings": ["with NiSb ending in Sb, Ni at 1.3 Å, Sb at 2.6 Å, the search's own cells rank 1.28 J/m² behind in the same DFT, and that pair was taken no further"], "bonding": "shortest distance across 2.48 Å (Ni–Sn, the film's atom first); contacts within 1.17 times their covalent radii and 0.7 Å of both atoms' shortest: Ni–Sn 15.2 per nm² at 2.48–2.90 Å, Ni–La 5.1 per nm² at 2.86–2.99 Å, Sb–La 2.5 per nm² at 3.43 Å", "structure": {"cell_A": [[6.762, 0.0, 0.0], [-3.381, 5.856, 0.0], [0.0, 0.0, 38.4]], "symbols": "La Sn Sn Sn La Sn Sn Sn La Sn Sn Sn La Sn Sn Sn La Sn Sn Sn Sb Ni Sb Ni Sb Ni Sb Ni Sb Ni Sb Ni Sb Ni Sb Ni Sb Ni Sb Ni Sb Ni Sb Ni Sb Ni Sb Ni Sb Ni", "substrate_atoms": 20, "positions_from_the_learned_potential_A": [[-0.0, 3.91, 7.23], [4.91, 1.07, 7.06], [3.38, 3.72, 7.06], [1.84, 1.07, 7.05], [3.37, 5.86, 9.86], [1.75, 2.89, 9.78], [3.38, 0.09, 9.77], [5.0, 2.89, 9.78], [3.38, 1.95, 12.53], [-1.69, 4.88, 12.53], [0.0, 1.95, 12.53], [1.69, 4.88, 12.53], [0.06, 3.94, 15.25], [5.12, 0.98, 15.2], [3.39, 3.91, 15.21], [1.67, 0.95, 15.28], [3.27, 5.79, 17.97], [0.89, 3.12, 18.49], [3.24, 0.34, 18.24], [4.73, 2.83, 17.67], [2.75, 3.19, 31.35], [-1.75, 3.19, 30.12], [3.88, 1.24, 28.93], [-1.76, 3.19, 27.58], [2.75, 3.19, 26.33], [-1.76, 3.19, 25.05], [3.87, 1.24, 23.79], [-1.76, 3.16, 22.53], [2.83, 3.21, 21.08], [-1.59, 3.29, 20.05], [-0.63, 5.15, 31.35], [1.63, 5.15, 30.12], [0.5, 3.2, 28.93], [1.62, 5.15, 27.58], [-0.63, 5.15, 26.33], [1.62, 5.15, 25.05], [0.5, 3.2, 23.79], [1.64, 5.13, 22.52], [-0.66, 5.18, 21.32], [1.47, 5.07, 20.03], [-0.63, 1.24, 31.35], [1.63, 1.24, 30.12], [-2.88, 5.15, 28.93], [1.62, 1.24, 27.58], [-0.63, 1.24, 26.33], [1.62, 1.24, 25.05], [-2.89, 5.14, 23.78], [1.6, 1.28, 22.52], [-0.65, 1.2, 21.11], [1.64, 1.21, 20.03]], "relaxed_positions_A": [[-0.0, 3.91, 7.23], [4.91, 1.07, 7.06], [3.38, 3.72, 7.06], [1.84, 1.07, 7.05], [3.37, 5.86, 9.86], [1.75, 2.89, 9.78], [3.38, 0.09, 9.77], [5.0, 2.89, 9.78], [3.38, 1.95, 12.53], [-1.69, 4.88, 12.53], [0.0, 1.95, 12.53], [1.69, 4.88, 12.53], [0.05, 3.92, 15.26], [5.11, 0.98, 15.22], [3.4, 3.95, 15.23], [1.62, 0.92, 15.28], [3.27, 5.85, 18.02], [0.87, 3.14, 18.54], [3.23, 0.32, 18.3], [4.67, 2.84, 17.73], [2.75, 3.18, 31.43], [-1.76, 3.18, 30.2], [3.88, 1.23, 29.01], [-1.76, 3.18, 27.66], [2.75, 3.18, 26.41], [-1.76, 3.18, 25.13], [3.88, 1.23, 23.85], [-1.76, 3.15, 22.6], [2.84, 3.21, 21.13], [-1.56, 3.26, 20.12], [-0.63, 5.13, 31.43], [1.63, 5.13, 30.2], [0.5, 3.18, 29.01], [1.62, 5.13, 27.66], [-0.63, 5.13, 26.41], [1.62, 5.13, 25.13], [0.51, 3.19, 23.84], [1.66, 5.13, 22.6], [-0.67, 5.17, 21.38], [1.46, 5.07, 20.1], [-0.63, 1.23, 31.43], [1.63, 1.23, 30.2], [-2.88, 5.13, 29.01], [1.62, 1.23, 27.66], [-0.63, 1.23, 26.41], [1.62, 1.23, 25.13], [-2.88, 5.14, 23.85], [1.61, 1.27, 22.6], [-0.64, 1.18, 21.2], [1.65, 1.21, 20.11]], "largest_force_eV_per_A": 0.011}, "notes_on_the_results": {"warnings": ["Alone, the slab of NiSb has rearranged, moving an atom of Ni by 2.8 Å. Its bare levels are that slab's, and the work is measured against it.", "The joined cell is the search's own, and wasn't started again from the lower bare film, so it may not be the lowest. A lower one would have a higher work, and could have another line-up and dipole.", "The comparison with measurements had each search's own bare slabs and joined cell, so it doesn't test a work that is found this way."], "why_null": "Values of bare_work_function_eV and contact_potential_eV that aren't known to be sound are left out."}, "run_times": ["structure search with the learned potential PET-MAD and D3 (50 atoms): 98 s on 16 vCPUs (AMD EPYC).", "r²SCAN+rVV10 relaxation of a slab in our DFT code, 5 runs (20 to 50 atoms): 29 to 274 s each on 16 vCPUs (AMD EPYC, Intel Xeon).", "r²SCAN+rVV10 single point of a slab in our DFT code, 5 runs (20 to 50 atoms): 34 to 312 s each on 16 vCPUs (AMD EPYC, Intel Xeon).", "r²SCAN+rVV10 relaxation of the film that starts from the table's slab in our DFT code (30 atoms): 134 s on 16 vCPUs (Intel Xeon).", "r²SCAN+rVV10 single point of the film that starts from the table's slab in our DFT code (30 atoms): 109 s on 16 vCPUs (Intel Xeon)."]}